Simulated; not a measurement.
{"formula": "Ac2MnPuS6", "space_group": "R-3", "property": "relaxed structure and formation energy", "method": {"name": "r²SCAN", "program": "dft", "known_error": "On compounds of Pa to Cm in our tests, with or without rVV10, it missed over 50 measured formation enthalpies by 0.07 to 0.08 eV per atom and 147 volumes by 2.2% on average."}, "notes": ["A learned potential took the relaxation's first steps, and DFT finished it. No distortion of lower symmetry was looked for, except any that an order of spins or orbitals brings, so the crystal may be unstable against one.", "The values with spin–orbit coupling rest on a further run, with no atom moved and the spins started along c. All the others leave it out. With Pa to Cm we haven't tested the coupling's effect on the formation energy against measurement, and it can differ much between functionals and between programs.", "The hull is built from a list of measured and predicted phases of these elements, in the same method. Most of those were relaxed by a learned potential and then loosely by DFT, which in a few left the potential's cell as it was.", "In our tests the cohesive energies of 22 transition metals missed by 0.4 eV per atom on average, and a compound carries its elements' errors in proportion.", "In our tests the cohesive energies of Th to Cm missed by up to 1 eV per atom.", "The density takes Pu's mass number as 244.", "Through its 6 S, Mn shares faces with 2 Ac, edges with 6 Ac, and corners with 6 Pu. Through its 9 S, Ac shares faces with 1 Mn and 1 Pu, edges with 3 Mn, 6 Ac and 3 Pu, and corners with 6 Ac. Through its 6 S, Pu shares faces with 2 Ac, edges with 6 Ac, and corners with 6 Mn.", "Our list of phases has no other structure of this formula, so none was compared.", "A partly filled 5f shell has several states in r²SCAN, and a calculation can end in one that is up to 0.1 eV per atom above the lowest, with another gap and another ranking of the magnetic orders.", "The moments on plutonium are the spins alone, without the orbital moment, which opposes the spin and is usually as large or larger. The real moments on plutonium, and their order, may be quite different, or they may vanish. With five 5f electrons plutonium's real moment is about 1 μB at most, and with six it is zero, so a larger spin here doesn't mean a larger real moment.", "Actinium and plutonium have no stable isotopes, so this crystal is radioactive.", "r²SCAN can choose the wrong magnetic order, or give one to a crystal that really has none."], "caution": "Some of these results are doubtful; see the notes after them.", "structure": {"cell": {"a": 7.226, "c": 16.669}, "sites": [["Mn", "3a", 0, 0, 0], ["Ac", "6c", 0, 0, 0.2279], ["Pu", "3b", 0, 0, 0.5], ["S", "18f", 0.0175, 0.4171, 0.7509]], "relaxed_in": "r²SCAN", "before_relaxation": {"source": "a calculated one from the Alexandria database", "space_group": "R-3", "cell": {"a": 7.202, "c": 16.583}, "sites": [["Mn", "3a", 0, 0, 0], ["Ac", "6c", 0, 0, 0.2273], ["Pu", "3b", 0, 0, 0.5], ["S", "18f", 0.0199, 0.4198, 0.7505]]}}, "values": {"formation_energy_eV_per_atom": -1.997, "energy_above_hull_meV_per_atom": 88, "cohesive_energy_eV_per_atom": 5.12, "band_gap_eV": 0.42, "gap_is_direct": false, "least_direct_gap_eV": 0.46, "density_g_per_cm3": 6.25, "volume_Å3_per_atom": 25.13, "magnetic_order": "ferromagnetic", "kind_of_order_is_decided_in_this_method": false, "net_moment_μB_per_formula_unit": 9.0, "formation_energy_with_spin_orbit_eV_per_atom": -1.998, "band_gap_with_spin_orbit_eV": 0.34, "dimensions_of_bonding": 3, "is_polar": false, "nearest_neighbours_Å": {"Mn–S": 2.51, "Pu–S": 2.67, "Ac–S": 2.97}, "neighbours": {"Mn": "6 S at 2.51 Å [MnS₆ octahedron]", "Ac": "9 S (3 at 2.97, 3 at 3.18 and 3 at 3.90 Å) and 1 Mn at 3.80 Å [3 more S at 4.29 Å]", "Pu": "6 S at 2.67 Å [PuS₆ octahedron, angles 84 to 96°]", "S": "1 Mn at 2.51 Å, 1 Pu at 2.67 Å and 3 Ac (1 at 2.97, 1 at 3.18 and 1 at 3.90 Å)"}, "lowest_mixture_of_other_formulas": [{"formula": "Ac2PuS5", "space_group": "Pnma", "share_of_atoms": 0.8, "formation_energy_eV_per_atom": -2.326, "structure_is_from": "Alexandria"}, {"formula": "MnS", "space_group": "F-43m", "share_of_atoms": 0.2, "formation_energy_eV_per_atom": -1.12, "structure_is_from": "the Materials Project"}], "energy_above_that_mixture_meV_per_atom": 88}, "notes_on_the_results": {"notes": ["Opposed spins lay about as low or lower in the rougher runs, and that order may not have been relaxed in the structure by which parallel spins then gained, so the kind of order isn't decided.", "The formation energy is relative to antiferromagnetic δ-Mn (lower in r²SCAN than its usual form), fcc Ac, distorted δ-Pu (not its usual form, antiferromagnetic in r²SCAN, unlike the real metal) and orthorhombic S₈.", "The MnS in the mixture lies 45 meV per atom below its usual form, which is in space group Fm-3m (COD 9008675).", "A distortion to a lower symmetry strains the crystal by up to 0.9% and shifts atoms by up to 0.05 Å, which is averaged out in the structure that is given. Before that averaging, Mn has 6 S at 2.50 to 2.53 Å.", "The band gap is indirect, from the zone-boundary point k = (0.5, 0, 0.5) to a point near k = (0.56, −0.27, 0.73). Both edges of the gap belong to the majority spin. The least direct gap within one spin lies at the zone-boundary point k = (0.5, 0, 0.5). r²SCAN puts the filled 5f levels of plutonium too high and the empty ones too low, so the real gap may be much wider than r²SCAN's. Here k is in the reciprocal axes of the conventional cell.", "Spin–orbit coupling changes the gap by at most a third, and on average narrows the direct gaps by under a third of the least one, so the bands are taken not to be inverted by it."]}, "run_times": {"relaxation_and_ground_state": ["The learned potential PET-OMat, first guess at the structure, which DFT may not use (10 atoms): 8 s on 4 vCPUs (Intel Xeon).", "r²SCAN single point, 5 runs (10 atoms, spin-polarised): from 21 s (98 k-points, light settings) to 31 s (80 k-points, light settings) on 4 vCPUs (AMD EPYC), summing to 2.0 min.", "r²SCAN single point, 14 runs (spin-polarised): from 47 s (10 atoms, 6×6×6 k-mesh) to 13 min (40 atoms, 64 k-points) on 16 vCPUs (Intel Xeon), summing to 41 min.", "r²SCAN relaxation, 4 runs (spin-polarised): from 78 s (10 atoms, 80 k-points, 7 steps) to 39 min (40 atoms, 64 k-points, 7 steps) on 16 vCPUs, summing to 62 min.", "r²SCAN single point with band energies, 3 runs (10 atoms, spin-polarised): from 34 s (48 k-points, bands at 17 k-points) to 2.0 min (180 k-points, bands at 261 k-points) on 16 vCPUs (Intel Xeon), summing to 4.1 min.", "r²SCAN+SOC single point with band energies, 2 runs (10 atoms, 48 k-points): 2.9 min (bands at 17 k-points) and 10 min (with a search for the band edges over many further k-points) on 16 vCPUs (Intel Xeon).", "Together these used 32 vCPU-hours."]}}